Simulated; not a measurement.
{"formula": "CdS", "space_group": "R3m", "property": "surface energy and band edges", "of": {"face": "(1 0 -1 4)", "terminations": ["S, with Cd at 0.72 Å beneath it as cut", "Cd, with S at 0.72 Å beneath it as cut"]}, "method": {"name": "r²SCAN+rVV10 on a slab, with HSE06 for the band edges that are marked so", "program": "dft", "known_error": "In our tests on ten faces, ionisation energies were on average 0.4 eV off in HSE06 and 0.8 in r²SCAN, and up to 1.1 and 1.7 too low (MgO), and seven faces' affinities 0.3 and 0.4 eV off on average, and up to 0.9 and 1.2; the surface energy is untested."}, "notes": ["The band edges are the crystal's own, and leave out the face's states in the gap, which either side may hold.", "The cut isn't flat, but goes round some atoms.", "The cut breaks 8.6 Cd–S (2.53 to 2.54 Å) bonds per nm², for the two new faces together.", "The slab's two sides differ, so its energy and stress are their means, and any pair of numbers is in the order of the terminations.", "The slab is bare and stoichiometric. A learned potential (PET-OMat) chose its cut and starting positions, from which r²SCAN+rVV10 relaxed it, with its middle held. A reconstruction may have been missed.", "The remaining notes are on the crystal's structure and ground state.", "The gap in r²SCAN+rVV10 is typically 20 to 30% too narrow, by our tests."], "values": {"mean_surface_energy_J_per_m2": 0.67, "ionisation_energy_eV": [5.98, 6.61], "electron_affinity_eV": [4.41, 5.04], "ionisation_energy_hse06_eV": [6.33, 6.99], "electron_affinity_hse06_eV": [4.14, 4.79], "filled_surface_states_above_valence_top_eV": 0.43, "mean_tensile_surface_stress_averaged_over_directions_N_per_m": 0.1, "outer_atoms_move_out_from_slab_middle_A": [{"S": 0.13}, {"Cd": -0.62}]}, "measured": ["Measured on CdS (P63mc): electron affinity 4.5 eV (n-type).", "Measured on CdS (P63mc): electron affinity 4.5 eV.", "Measured on CdS (P63mc): electron affinity 4.5 eV (approximate value).", "Measured on CdS (P63mc): ionisation energy 7.21 eV.", "Measured on CdS (phase not stated): ionisation energy 7.26 eV (photothreshold).", "Measured on CdS (P63mc): ionisation energy 7.26 eV (photoemission)."], "structure": {"cell": {"a": 4.141, "c": 30.343}, "sites": [["Cd", "3a", 0, 0, 0], ["Cd", "3a", 0, 0, 0.2221], ["Cd", "3a", 0, 0, 0.4444], ["S", "3a", 0, 0, 0.0836], ["S", "3a", 0, 0, 0.3057], ["S", "3a", 0, 0, 0.528]], "relaxed_in": "r²SCAN+rVV10", "starting_structure": "a calculated one from the Alexandria database", "slab": {"atoms": 42, "thickness_A": 22.7, "surface_cell": {"a": 4.14, "b": 11.19, "gamma": 90.0}}}, "ground_state": {"method": "r²SCAN+rVV10", "program": "dft", "energy_above_hull_meV_per_atom": 0, "magnetic_order": "none"}, "notes_on_the_results": {"notes": ["Another cut of this face gives 0.69 J/m², as the mean of its two sides."]}, "run_times": {"this_property": ["The learned potential PET-OMat, first guess at the structure, which DFT may not use (6 atoms): 7 s on 4 vCPUs (AMD EPYC).", "The learned potential PET-OMat, screening and relaxations of candidate slabs, 4 runs (at most 128 atoms): from 48 s (1 face) to 3.4 min (14 faces) on 16 vCPUs, summing to 6.2 min.", "r²SCAN+rVV10 relaxation in a fixed cell, 10 runs (cell with vacuum): from 21 s (48 atoms, 6 k-points, 4 steps) to 3.1 min (72 atoms, 9 k-points, 6 steps) on 16 vCPUs, summing to 9.6 min.", "r²SCAN+rVV10 single point, 24 runs: from 11 s (30 atoms, 10 k-points, cell with vacuum) to 3.5 min (42 atoms, 70 k-points, cell with vacuum) on 16 vCPUs, summing to 24 min.", "r²SCAN+rVV10 single point, 7 runs: from 4 s (6 atoms, 70 k-points) to 24 s (12 atoms, 42 k-points) on 4 vCPUs, summing to 88 s.", "r²SCAN+rVV10 single point with band energies, 5 runs (cell with vacuum): from 72 s (42 atoms, 10 k-points, bands at 21 k-points) to 3.0 min (48 atoms, 6 k-points, bands at 17 k-points) on 16 vCPUs, summing to 11 min.", "r²SCAN+rVV10 single point with band energies, 2 runs (6 atoms, bands at 1 k-point): 3 s (100 k-points) and 3 s (50 k-points) on 4 vCPUs (AMD EPYC).", "HSE06 single point, 6 runs: from 6 s (6 atoms, 100 k-points) to 4.0 min (48 atoms, 4 k-points, cell with vacuum) on 16 vCPUs, summing to 10 min.", "Together these used 16 vCPU-hours.", "These runs were for 6 cuts of its faces together."]}}